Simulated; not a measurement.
{"formula": "CsYVS4", "space_group": "P2_1/m", "property": "electric field gradients and quadrupole couplings", "method": {"name": "r²SCAN+rVV10", "program": "dft", "known_error": "In our tests on 74 crystals, none a known magnet or with a U, 83 quadrupole couplings lay typically 10% from the measured ones, but small ones can be far off, and in four salts with nearly degenerate d orbitals Fe's Mössbauer splittings were mostly 1.6 to 3 times too large."}, "notes": ["The gradients are for atoms at rest. Vzz is the tensor's principal value of largest size. A coupling is the size of eQVzz/h, for the isotope's tabulated quadrupole moment Q (Stone, IAEA, INDC(NDS)-0833, 2021). A site's number counts its element's sites in the structure's order.", "The gradients are those of the magnetic state, whose order, uneven filling of the orbitals or slight distortion can give a site a gradient or an asymmetry that the structure's symmetry forbids. Where it makes a site's atoms differ, the largest is given. An NQR line leaves out the hyperfine field of that order, which would split it.", "The remaining notes are on the crystal's structure and ground state.", "Without a U, the gap in r²SCAN+rVV10 of a compound with moments on an open d shell can be several times too narrow.", "r²SCAN+rVV10 can choose the wrong magnetic order, or give one to a crystal that really has none."], "caution": "Some of these results are doubtful; see the notes after them.", "values": {"sites": {"Cs": {"Vzz_1e21_V_per_m2": -6.44, "asymmetry": 0.59, "isotope": "133Cs", "quadrupole_coupling_size_MHz": 0.534, "highest_NQR_line_MHz": 0.11}, "Y": {"Vzz_1e21_V_per_m2": -6.06, "asymmetry": 0.94}, "V": {"Vzz_1e21_V_per_m2": -7.82, "asymmetry": 0.4, "Vzz_axis": "at 63° to its shortest bond (to S)", "isotope": "51V", "quadrupole_coupling_size_MHz": 9.83, "highest_NQR_line_MHz": 2.07}, "S1": {"Vzz_1e21_V_per_m2": 1.77, "asymmetry": 0.98, "isotope": "33S", "quadrupole_coupling_size_MHz": 2.98, "highest_NQR_line_MHz": 1.71}, "S2": {"Vzz_1e21_V_per_m2": -2.83, "asymmetry": 0.69, "isotope": "33S", "quadrupole_coupling_size_MHz": 4.75, "highest_NQR_line_MHz": 2.56}, "S3": {"Vzz_1e21_V_per_m2": -1.96, "asymmetry": 0.47, "isotope": "33S", "quadrupole_coupling_size_MHz": 3.29, "highest_NQR_line_MHz": 1.71}}}, "structure": {"cell": {"a": 6.483, "b": 6.72, "c": 9.313, "beta": 108.83}, "sites": [["Cs", "2e", 0.2518, 0.25, 0.4449], ["Y", "2e", 0.2888, 0.25, 0.9574], ["V", "2e", 0.7385, 0.25, 0.8426], ["S", "2e", 0.9261, 0.25, 0.6877], ["S", "2e", 0.9417, 0.25, 0.0755], ["S", "4f", 0.5046, 0.5022, 0.1926]], "relaxed_in": "r²SCAN+rVV10", "starting_structure": "a calculated one from the Alexandria database"}, "ground_state": {"method": "r²SCAN+rVV10", "program": "dft", "energy_above_hull_meV_per_atom": 65, "magnetic_order": "ferromagnetic", "kind_of_order_is_decided_in_this_method": false}, "notes_on_the_results": {"notes": ["By Löwdin's projections, V's d orbitals hold 3.69 electrons, and dxy + dx²−y² − (dxz + dyz)/2 − dz² is −0.43, with z along the axis of Vzz. These counts move charge from anions to cations, so they compare only between sites with like neighbours, and to about 0.03 electron. A positive imbalance makes Vzz more positive, but uneven p orbitals, which aren't counted, often outweigh it.", "Where the asymmetry is near 1, Vzz's sign and axis say little.", "The remaining notes are on the crystal's structure and ground state.", "The magnetic order is undecided, since the lowest states are too close to rank with confidence."]}, "run_times": {"this_property": ["r²SCAN+rVV10 single point with electric field gradients (14 atoms, 128 k-points, spin-polarised): 21 s on 16 vCPUs (AMD EPYC).", "r²SCAN+rVV10 single point (14 atoms, 128 k-points, spin-polarised): 44 s on 16 vCPUs (Intel Xeon).", "Together these used 17 vCPU-minutes."]}}